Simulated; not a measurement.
{"formula": "Ba3U2PuO9", "space_group": "Cm", "property": "effective masses", "method": {"name": "r²SCAN+U without spin–orbit coupling or phonons, as the bare bands' conductivity masses, averaged over each edge's carriers at 300 K", "program": "The DFT code and BoltzTraP2 26.3.1"}, "notes": ["A carrier's mass is the harmonic mean over directions.", "The distance to the next band is the least at one k-point, among the states within 0.1 eV of the edge.", "A density-of-states mass is that of one band with both spins which would hold as many carriers.", "The moments are held in their order, which a real crystal may have lost at 300 K. Another order, even of nearly the same energy, can halve or double a heavy mass.", "Values are capped at 50 mₑ. A heavier mass is only rough, and the interpolation's noise can make it far too light.", "These masses can depend strongly on the U, and with the same U two codes differed by a quarter in one of our tests. Real carriers in such a crystal may hop as small polarons, which are left out.", "In reality an actinide's 5f bands are much changed by spin–orbit coupling and by correlation, which are left out, so the figures for any edge that is made of them are only a rough guide.", "Coordinates of k are in the reciprocal axes of the conventional cell.", "The remaining notes are on the crystal's structure and ground state.", "A partly filled 5f shell has several states in r²SCAN, and a calculation can end in one that is up to 0.1 eV per atom above the lowest, with another gap and another ranking of the magnetic orders.", "The ground state's moments on uranium and plutonium are the spins alone, without the orbital moments that spin–orbit coupling brings. The real moments on uranium and plutonium, and their order, may be quite different, or they may vanish.", "r²SCAN puts the filled 5f levels of plutonium too high and the empty ones too low, so the real gap may be much wider than r²SCAN's, as it was by 1.5 to 2 eV in our tests of three dioxides.", "The ground state's two gaps alone don't show whether spin–orbit coupling has inverted the bands.", "With spin–orbit coupling a gap in r²SCAN+U is usually too narrow, unless the bands are inverted, so it needn't be nearer the real one than the gap without.", "r²SCAN+U can choose the wrong magnetic order, or give one to a crystal that really has none.", "With a U, an order of the f orbitals can distort a crystal far more than it really does."], "caution": "Some of these results are doubtful; see the notes after them.", "structure": {"cell": {"a": 10.859, "b": 6.231, "c": 7.717, "beta": 90.27}, "sites": [["Ba", "2a", 0, 0, 0], ["Ba", "2a", 0.3258, 0, 0.3407], ["Ba", "2a", 0.6576, 0, 0.6628], ["U", "2a", 0.3327, 0, 0.8382], ["U", "2a", 0.666, 0, 0.1658], ["Pu", "2a", 0.0034, 0, 0.5004], ["O", "2a", 0.2003, 0, 0.6422], ["O", "2a", 0.4647, 0, 0.0468], ["O", "2a", 0.8552, 0, 0.2851], ["O", "4b", 0.1087, 0.2546, 0.3495], ["O", "4b", 0.2219, 0.2465, 0.9694], ["O", "4b", 0.4393, 0.2414, 0.7016]], "relaxed_in": "r²SCAN+U (U = 1 eV on uranium)", "starting_structure": "a calculated one from the Alexandria database"}, "values": {"electron_mass_mₑ": 1.9, "electron_masses_by_direction_mₑ": {"at 21° from [10−1]": 1.7, "along b": 1.7, "at 2° from [101]": 2.5}, "electron_density_of_states_mass_mₑ": 1.1, "effective_density_of_conduction_states_at_300_K_per_cm3": 3.1e+19, "conduction_bottom_at": "zone-boundary point k = (0, 0, 0.5)", "distance_to_the_next_conduction_band_of_its_spin_eV": 0.07, "distance_to_the_conduction_bottom_of_the_other_spin_eV": 0.51, "hole_mass_mₑ": "over 50", "hole_masses_by_direction_mₑ": {"at 6° from a": "over 50", "across that direction": "over 50"}, "hole_density_of_states_mass_mₑ": 22, "effective_density_of_valence_states_at_300_K_per_cm3": 2.5e+21, "valence_top_at": "near k = (0, 0.61, 0)", "distance_to_the_next_valence_band_of_its_spin_eV": 0.02, "distance_to_the_valence_top_of_the_other_spin_eV": 2.9}, "ground_state": {"method": "r²SCAN+U", "program": "dft", "energy_above_hull_meV_per_atom": 29, "magnetic_order": "ferromagnetic", "kind_of_order_is_decided_in_this_method": false}, "notes_on_the_results": {"notes": ["Holes, whose edge lies at a point near k = (0, 0.61, 0): 320 mₑ at 6° from a and 130 across that direction, with a harmonic mean of 170. Their density-of-states mass, that of one band with both spins which would hold as many carriers as all their valleys do, is 21.6 mₑ. At the edge's own wavevector, the next band of its spin lies 0.09 eV lower. Among the states within 0.1 eV of the edge, that vertical distance falls to about 0.02 eV. The other spin's edge lies about 2.90 eV lower.", "HSE06 puts the valence top at zone-boundary point k = (0.5, 0.5, 0), so the holes' masses may differ from these.", "The gap of these bands, 0.77 eV, is well under HSE06's, 2.01, so their edges may be other states than the real ones, or have other shapes.", "The remaining notes are on the crystal's structure and ground state.", "The crystal's relaxation moved far from the starting structure.", "The crystal's relaxation began in space group P-3m1 with 15 atoms in the primitive cell, and didn't keep that symmetry.", "The magnetic order is undecided, since the lowest states are too close to rank with confidence.", "The gap depends on the order: in r²SCAN+U and on the same k-points, another state, with opposed spins and no net moment, has a gap that is 0.15 eV wider."], "on_the_method": {"known_error": "We have no test on magnets or on bands as narrow as its holes', whose masses depend strongly on the functional and the U, and whose real carriers often hop as small polarons."}}, "run_times": {"this_property": ["r²SCAN+U single point with band energies, 6 runs (15 atoms, 256 k-points, spin-polarised): from 3.6 min (bands at 1 k-point) to 5.7 min (bands at 320 k-points) on 16 vCPUs (Intel Xeon), summing to 27 min.", "BoltzTraP2, band interpolation and Boltzmann transport (15 atoms, 10 bands, 193 irreducible k-points): 11 s on 4 vCPUs (Intel Xeon).", "Together these used 7.3 vCPU-hours."]}}